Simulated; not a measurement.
{"formula": "Zr4NbC4", "space_group": "I4/m", "property": "phonon-limited electrical resistivity", "method": {"name": "An attempt at harmonic phonons and their coupling to the electrons by linear response in r²SCAN, without spin–orbit coupling, and then at the Boltzmann equation, whose result our own script scales to the converged plasma energy", "program": "dft", "known_error": "In our tests it gave 0.35 to 1.6 times the measured resistivities of 37 compounds, and typically 0.85 times."}, "notes": ["The DFT code relaxed the crystal again in r²SCAN, where its volume is the same. Linear response gave its harmonic phonons and their coupling to the electrons, on a mesh that stands for a supercell 14 Å wide. The electrons' smearing of 0.4 eV, with which the phonons were calculated, can hide a weak charge-density wave. For the sums over the Fermi surface, the phonons and their coupling were interpolated onto a much denser mesh."], "caution": "Some of these results are doubtful; see the notes after them.", "values": {"resistivity_300K_microohm_cm": null}, "structure": {"cell": {"a": 7.329, "c": 4.724}, "sites": [["Zr", "8h", 0.1912, 0.3913, 0], ["Nb", "2a", 0, 0, 0], ["C", "8h", 0.0943, 0.708, 0]], "relaxed_in": "r²SCAN", "starting_structure": "a calculated one from the Alexandria database"}, "ground_state": {"method": "r²SCAN", "program": "dft", "energy_above_hull_meV_per_atom": 64, "magnetic_order": "ferromagnetic", "kind_of_order_is_decided_in_this_method": false}, "notes_on_the_results": {"notes": ["No value is given. The ground state has moments, which a run in PBEsol didn't keep, and this calculation is of the crystal without them.", "The run's numbers follow all the same. They may be far off.", "By the Boltzmann equation, phonons give a perfect crystal 45.1 μΩ cm at 300 K, as the inverse of its mean conductivity. It is 44.6 in the plane of a and b, and 46.1 along c.", "Carriers, in r²SCAN: a plasma energy of 3.68 eV, 0.55 states per eV per atom at the Fermi level, and a root mean square speed of 0.36 × 10⁶ m/s. The plasma energy is a root mean square over directions. It is 3.78 in the plane of a and b, and 3.47 along c. The density of states is averaged over much less than 0.1 eV, and a mean over that range differs from it.", "Scattering: λ = 0.56, and λ_tr = 0.65 with each collision counted by how much it turns the current. Half of λ_tr comes from phonons under 29.8 meV. The lifetime, by Drude's formula, is 8.01 fs.", "In μΩ cm, the resistivity is 1207 λ_tr over the square of the plasma energy in eV, times 0.81 for how fully 300 K excites the phonons, and times 0.96 for the rest: the current favours the states that scatter least, and the bands change within kT of the Fermi level. With only the temperature and the phonons' excitation changed, as in Ziman's formula, it rises by 0.457% per K at 300 K, and falls to 3.68 μΩ cm at 77 K, where that formula errs high. Half of the resistivity at 77 K comes from phonons under 20.2 meV.", "The mean free path, weighted by the current, is 3.76 nm. A square wire 8 nm wide along c, the best of three directions at right angles, would have 59.3 μΩ cm, if its walls scatter every electron diffusely. Wires in other directions may differ: in our two tests on cubic metals, they gave up to 7% more in NiAl, and about twice as much in ReO₃.", "By Drude's formula, the resistivity is scaled from the plasma energy on the Fermi surface's mesh to the converged one. The mean free path isn't scaled, and its change with the mesh isn't given. With an eighth of the points on the mesh for the Fermi surface, the resistivity comes out 2% higher, and changes by up to 3% along single directions, and the wire's differs by 5%. The full mesh's density of states is within 3% of the converged one. The phonons' own mesh wasn't refined. The phonons were calculated directly at none of the wavevectors that would double the primitive cell, so an instability there could be missed.", "The Fermi level lies on a narrow peak, where the density of states is 28% above its mean over about 0.2 eV either way. The smeared phonons don't feel that peak, and scattering would wash it out, so λ may be too high.", "The remaining notes are on the crystal's structure and ground state.", "The magnetic order is undecided, since the lowest states are too close to rank with confidence. DFT often gives a metal weak moments that the real one lacks, so this one's may not be real."]}, "run_times": {"this_property": ["r²SCAN single point, 2 runs (9 atoms): 3 s (96 k-points) and 31 s (768 k-points) on 4 vCPUs.", "r²SCAN relaxation (9 atoms, 320 k-points, 2 steps): 8 s on 4 vCPUs (AMD EPYC 9R45).", "r²SCAN DFPT electron–phonon coupling with its ground state, Boltzmann resistivity and Eliashberg equations (9 atoms, 6×6×6 k-mesh, 3×3×3 q-mesh, 18×18×18 fine k- and q-mesh): 57 min on 60 vCPUs (AMD EPYC).", "Together these used 57 vCPU-hours."]}}